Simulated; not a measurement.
{"formula": "Ti3B4", "space_group": "Immm", "property": "relaxed structure and formation energy", "method": {"name": "r²SCAN", "program": "dft", "known_error": "On alloys and other crystals with few anions or none in our tests, it missed measured formation enthalpies by 0.05 eV per atom and volumes by 1.5% on average."}, "notes": ["A learned potential took the relaxation's first steps, and DFT finished it. No distortion of lower symmetry was looked for, except any that an order of spins or orbitals brings, so the crystal may be unstable against one.", "The hull is built from a list of measured and predicted phases of these elements, in the same method. Most of those were relaxed by a learned potential and then loosely by DFT, which in a few left the potential's cell as it was.", "In our tests the cohesive energies of 22 transition metals missed by 0.4 eV per atom on average, and a compound carries its elements' errors in proportion.", "The states at the Fermi level are averaged over about 0.1 eV.", "A label such as Ti1 counts that element's sites, in the structure's order.", "Our list of phases has no other structure of this formula, so none was compared."], "structure": {"cell": {"a": 3.032, "b": 3.258, "c": 13.72}, "sites": [["Ti", "2a", 0, 0, 0], ["Ti", "4j", 0.5, 0, 0.1852], ["B", "4i", 0, 0, 0.4356], ["B", "4j", 0.5, 0, 0.3682]], "relaxed_in": "r²SCAN", "before_relaxation": {"source": "a calculated one from the Materials Project", "space_group": "Immm", "cell": {"a": 3.035, "b": 3.26, "c": 13.725}, "sites": [["Ti", "2a", 0, 0, 0], ["Ti", "4j", 0.5, 0, 0.1854], ["B", "4i", 0, 0, 0.4357], ["B", "4j", 0.5, 0, 0.3682]]}}, "values": {"formation_energy_eV_per_atom": -0.993, "energy_above_hull_meV_per_atom": 0, "cohesive_energy_eV_per_atom": 6.54, "band_gap_eV": 0.0, "states_at_fermi_level_per_eV_per_atom": 0.3, "unenhanced_sommerfeld_coefficient_mJ_per_K2_per_mol_of_atoms": 0.7, "density_g_per_cm3": 4.58, "volume_Å3_per_atom": 9.68, "magnetic_order": "none", "dimensions_of_bonding": 3, "is_polar": false, "nearest_neighbours_Å": {"B–B": 1.77, "Ti–B": 2.32}, "neighbours": {"Ti1": "12 B (8 at 2.39 and 4 at 2.43 Å) and 8 Ti (4 at 2.96, 2 at 3.03 and 2 at 3.26 Å)", "Ti2": "7 B (2 at 2.32, 4 at 2.34 and 1 at 2.51 Å) and 10 Ti at 2.85 to 3.26 Å", "B1": "3 B (1 at 1.77 and 2 at 1.78 Å) and 6 Ti (2 at 2.32 and 4 at 2.39 Å)", "B2": "2 B at 1.78 Å (117° apart) and 7 Ti (4 at 2.34, 2 at 2.43 and 1 at 2.51 Å)"}, "lowest_mixture_of_other_formulas": [{"formula": "Ti2B3", "space_group": "Cmcm", "share_of_atoms": 0.714, "formation_energy_eV_per_atom": -1.029, "structure_is_from": "Alexandria"}, {"formula": "TiB", "space_group": "Pnma", "share_of_atoms": 0.286, "formation_energy_eV_per_atom": -0.893, "structure_is_from": "the Materials Project"}], "energy_above_that_mixture_meV_per_atom": -3}, "measured": ["Measured: density 4.56 g/cm³ (orthorhombic, theoretical (X-ray) density).", "Measured: density 4.56 g/cm³ (orthorhombic, theoretical density)."], "notes_on_the_results": {"notes": ["The formation energy is relative to ω-Ti (lower in r²SCAN than its usual form) and α-rhombohedral B.", "The relaxed crystal is itself among the listed phases, one from the Materials Project, and the Materials Project or the COD lists a sample in its space group.", "No lower state came from starting with parallel or opposed spins.", "Its electrons could fill whole bands, but these overlap the next by at least 1.69 eV."]}, "run_times": {"relaxation_and_ground_state": ["r²SCAN single point, 9 runs: from 5 s (7 atoms, 576 k-points, light settings) to 32 s (7 atoms, 512 k-points, spin-polarised, light settings) on 4 vCPUs (AMD EPYC), summing to 2.4 min.", "r²SCAN single point, 3 runs (14 atoms, spin-polarised, light settings): from 11 s (256 k-points) to 15 s (288 k-points) on 16 vCPUs (AMD EPYC), summing to 38 s.", "r²SCAN relaxation (7 atoms, 576 k-points, 7 steps): 7 s on 16 vCPUs (AMD EPYC).", "r²SCAN single point with band energies (7 atoms, 675 k-points, bands at 535 k-points): 4 s on 16 vCPUs (AMD EPYC).", "Together these used 22 vCPU-minutes."]}}